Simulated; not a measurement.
{"formula": "CaLaY", "space_group": "P4/nmm", "property": "altermagnetism and spin splitting", "method": {"name": "r²SCAN", "program": "dft", "known_error": "Its classing of a given order agreed with a second analysis for all 137 antiferromagnets in our tests, so it is as sure as the calculated order and structure."}, "notes": ["In the calculated order, spins are opposed in half of the La–La pairs at 3.73 Å and in all at 5.28 Å. The real crystal's pattern can be another.", "The remaining notes are on the crystal's structure and ground state.", "r²SCAN can give a metal moments that are too large, or that the real one lacks, and can choose the wrong order."], "caution": "The crystal's structure or ground state is in some doubt; see the notes after the results.", "structure": {"origin_choice": 2, "cell": {"a": 3.731, "c": 16.513}, "sites": [["Ca", "2c", 0.25, 0.25, 0.0912], ["La", "2c", 0.25, 0.25, 0.73], ["Y", "2c", 0.25, 0.25, 0.4243]], "relaxed_in": "r²SCAN", "starting_structure": "a calculated one from the Alexandria database"}, "values": {"is_altermagnet": false, "largest_spin_moment_within_a_sphere_μB": 0.09}, "ground_state": {"method": "r²SCAN", "program": "dft", "energy_above_hull_meV_per_atom": 36, "magnetic_order": "antiferromagnetic"}, "notes_on_the_results": {"notes": ["It isn't an altermagnet, since a translation takes one spin's atoms to the other's, which makes the two spins' bands the same at every k-point. None of the orders that were searched is one.", "The remaining notes are on the crystal's structure and ground state.", "In its magnetic order, a distortion strains the crystal by up to 0.3% and shifts atoms by up to 0.03 Å, which is averaged out in the structure that is given."]}}